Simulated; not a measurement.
{"formula": "Zn2GeSe4", "space_group": "I-42m", "property": "Pockels effect", "method": {"name": "r²SCAN perturbation theory for χ⁽²⁾, the Raman tensors, the Born charges and the vibrations at Γ, in a clamped cell at 0 K and at low optical frequency", "program": "The DFT code, with our own scripts for combining those by Veithen, Gonze and Ghosez's formula", "known_error": "In our tests on ten bulk crystals with gaps over 1.5 eV in r²SCAN, a main entry was typically 16% from the measured one and 0.6 to 1.3 times it, but three or four times off against films of AlN and GaN, and other entries were rougher."}, "notes": ["r is in Voigt's notation, with x, y and z along a, b and c. Symmetry gives the entries that aren't listed, and all change sign in the inverted crystal.", "Each largest value is over all polarisations of the light and directions of the field. The field's sense, which isn't given, is the one that makes r positive, and its parts' signs follow that.", "A field E changes the refractive index n by −n³rE/2.", "The remaining notes are on the crystal's structure and ground state.", "The gap in r²SCAN is typically 20 to 30% too narrow, by our tests."], "values": {"largest_r_pm_per_V": 4.68, "largest_n3r_pm_per_V": 81.3, "largest_n3r_over_the_permittivity_along_the_field_pm_per_V": 8.61, "of_the_largest_r": {"light_polarised": "at θ = 53° from z and φ = 45° from x", "field": "at θ = 59° from z and φ = 45° from x", "electrons_part_pm_per_V": 4.34, "ions_part_pm_per_V": 0.34, "clamped_permittivity_along_the_field": 9.47, "vibrations_that_give_most": [{"frequency_cm-1": 76, "part_pm_per_V": 0.48, "kinetic_energy": "66% on Se and 31% on Zn"}, {"frequency_cm-1": 209, "part_pm_per_V": 0.34, "kinetic_energy": "58% on Se and 41% on Zn"}, {"frequency_cm-1": 191, "part_pm_per_V": -0.23, "kinetic_energy": "62% on Zn and 38% on Se"}]}, "r_pm_per_V": {"r41": 4.16, "r63": 3.8}, "electrons_parts_pm_per_V": {"r41": 3.71, "r63": 3.91}, "ions_parts_pm_per_V": {"r41": 0.45, "r63": -0.1}, "refractive_indices_for_light_polarised": {"across c": 2.566, "along c": 2.633}}, "structure": {"cell": {"a": 5.699, "c": 10.571}, "sites": [["Zn", "4d", 0, 0.5, 0.25], ["Ge", "2a", 0, 0, 0], ["Se", "8i", 0.2484, 0.2484, 0.3833]], "relaxed_in": "r²SCAN", "starting_structure": "a calculated one from the Materials Project"}, "ground_state": {"method": "r²SCAN", "program": "dft", "energy_above_hull_meV_per_atom": 10, "magnetic_order": "none"}, "notes_on_the_results": {"notes": ["The electrons' response keeps r²SCAN's own gap, which is about 2.0 eV on its k-mesh, though a mesh can miss the band edges. The cell is clamped, as above its acoustic resonances, so the part that a piezoelectric strain adds is left out.", "The product n³r is largest for about the same light and field as r.", "The ratio of n³r to the clamped permittivity along the field is largest for about the same light and field as r."]}, "run_times": {"this_property": ["r²SCAN DFPT Raman tensors and χ⁽²⁾ with their ground state (7 atoms, 4×4×4 k-mesh, 9×9×9 k-mesh for the density and further k-points of its own for the field's response): 4.3 min on 16 vCPUs (Intel Xeon).", "r²SCAN DFPT Γ-point phonons, permittivity and Born charges with their ground state (7 atoms, 5×5×5 k-mesh, further k-points of its own for the field's response): 51 s on 4 vCPUs (AMD EPYC 9R45).", "Together these used 72 vCPU-minutes."]}}